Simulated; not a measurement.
{"formula": "Ca2CoPtO6", "space_group": "P-1", "property": "magnetic moments under pressure", "method": {"name": "r²SCAN+U (U = 2.3 eV on Co), from cells of slightly less and more volume with the shape and atoms relaxed, at 0 K", "program": "dft", "known_error": "In our tests of r²SCAN on three strongly magnetic metals, the net moment's fall with pressure was within 12% of the measured one in two of them, but three times too small in YFe₂, and in 29 crystals whose d ln m/d ln V was 1 or more, another meta-GGA found no magnetic order in half, and typically differed by a factor of two in the rest."}, "notes": ["The values leave out spin–orbit coupling.", "The remaining notes are on the crystal's structure and ground state.", "A non-collinear magnetic order, of which none was calculated, may be lower.", "r²SCAN+U can choose the wrong magnetic order, or give one to a crystal that really has none."], "caution": "The crystal's structure or ground state is in some doubt; see the notes after the results.", "values": {"log_moment_slope_with_log_volume": 0.53, "hydrostatic_bulk_modulus_GPa": 163}, "structure": {"cell": {"a": 5.363, "b": 5.409, "c": 5.439, "alpha": 119.42, "beta": 90.99, "gamma": 118.69}, "sites": [["Ca", "2i", 0.2664, 0.522, 0.7671], ["Co", "1a", 0, 0, 0], ["Pt", "1f", 0.5, 0, 0.5], ["O", "2i", 0.1541, 0.894, 0.6486], ["O", "2i", 0.3014, 0.0071, 0.1951], ["O", "2i", 0.3048, 0.5049, 0.1904]], "relaxed_in": "r²SCAN+U (U = 2.3 eV on Co)", "starting_structure": "a calculated one from the Alexandria database"}, "ground_state": {"method": "r²SCAN+U", "program": "dft", "energy_above_hull_meV_per_atom": 98, "magnetic_order": "antiferromagnetic", "kind_of_order_is_decided_in_this_method": false}, "notes_on_the_results": {"notes": ["With 2% less and more volume (steps of 0.02 in ln V), and the shape and atoms relaxed, in the same magnetic order, the pressure changes by +3.42 and −3.11 GPa, which is a bulk modulus of 163 GPa. Each 1% of volume changes a by 0.33%, b by 0.40% and c by 0.26%, and the angles too.", "The integral of the spin density's size, which is 0.42 μB per atom, changes by −1.05% when squeezed and by +1.06% when stretched, so d ln m/d ln V is 0.53.", "The remaining notes are on the crystal's structure and ground state.", "The magnetic order is undecided, since the lowest states are too close to rank with confidence.", "In its magnetic order, a distortion shifts atoms by up to 0.02 Å, which is averaged out in the structure that is given.", "The crystal comes out as a metal with its U, which suits insulators: a U favours moments, and an order of charges or orbitals that would open a gap can be missed."]}, "run_times": {"this_property": ["r²SCAN+U relaxation in a fixed cell, 11 runs (20 atoms, 450 k-points, spin-polarised): from 2.9 min (3 steps) to 14 min (5 steps) on 16 vCPUs, summing to 96 min."]}}